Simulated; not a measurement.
{"formula": "NaGaTeSe", "space_group": "Cc", "property": "band gap", "method": {"name": "HSE06, without phonons or spin–orbit coupling, but for the values that name the coupling", "program": "dft", "known_error": "In our tests on 150 semiconductors to which it gave 1 to 4 eV, HSE06 missed the measured gap by 0.3 eV on average, and was up to about 1 eV too narrow in ionic ones."}, "notes": ["The change that spin–orbit coupling makes to the gap is from HSE06 made self-consistent with it.", "In our tests on 16 gaps under 4 eV, HSE06 with the coupling was 0.2 eV narrower than measured on average, and it can be 1 eV narrower in an ionic crystal."], "caution": "The crystal's structure or ground state is in some doubt; see the notes after the results.", "structure": {"cell": {"a": 9.35, "b": 10.213, "c": 6.483, "beta": 132.14}, "sites": [["Na", "4a", 0, 0.1348, 0], ["Ga", "4a", -0.006, 0.3849, 0.4156], ["Te", "4a", 0.1307, 0.1542, 0.6523], ["Se", "4a", 0.0866, 0.4079, 0.1504]], "relaxed_in": "r²SCAN+rVV10", "starting_structure": "a calculated one from the Open Quantum Materials Database"}, "values": {"band_gap_eV": 2.59, "gap_type": "direct", "valence_top_at": "Γ", "conduction_bottom_at": "Γ", "least_direct_gap_eV": 2.59, "band_gap_with_spin_orbit_eV": 2.46, "least_direct_gap_with_spin_orbit_eV": 2.46}, "ground_state": {"method": "r²SCAN+rVV10", "program": "dft", "energy_above_hull_meV_per_atom": 16, "band_gap_eV": 2.21, "band_gap_with_spin_orbit_eV": 2.1, "magnetic_order": "none"}, "notes_on_the_results": {"notes": ["The remaining notes are on the crystal's structure and ground state.", "The crystal's relaxation moved far from the starting structure."]}, "run_times": {"this_property": ["HSE06 single point with band energies, 2 runs (8 atoms): 6 s (16 k-points, bands at 1 k-point) and 13 s (48 k-points, bands at 3 k-points) on 16 vCPUs (AMD EPYC).", "HSE06+SOC single point with band energies (8 atoms, 16 k-points, bands at 1 k-point): 61 s on 16 vCPUs (Intel Xeon).", "Together these used 21 vCPU-minutes."]}}